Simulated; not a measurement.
{"formula": "NbCoRhZn", "space_group": "F-43m", "property": "magnetocrystalline anisotropy and orbital moments", "method": {"name": "r²SCAN with spin–orbit coupling, in the projected form, by second variation, summed by tetrahedra", "program": "dft", "known_error": "On 20 ferromagnetic metals in our tests, given their measured structures and orders, it had the measured easy direction for 16 and the anisotropy constant within a factor of two for 10, but another order can reverse its sign. r²SCAN has no unique form for spins that can tilt. On 60 random magnets with small cells, in the DFT code but with smearing, older PAW data and coarser k-meshes, the spin–orbit part in its multicollinear form, which we trust less, differed from the projected form's by a median of 21%, and had the other sign for 6. In the projected form, second variation came within 10% of self-consistent runs for 56 of the 58 of those that had both."}, "notes": ["The anisotropy is for 0 K, and includes the dipolar energy. We haven't tested the orbital moments against measurements.", "The remaining notes are on the crystal's structure and ground state.", "r²SCAN puts the magnetic metals Cr, Fe and Co too low in energy beside many of their compounds, so one that has been made can seem unstable, most of all where that element is among its competing phases.", "r²SCAN can give a metal moments that are too large, or that the real one lacks, and can choose the wrong order."], "caution": "Some of these results are doubtful; see the notes after them.", "structure": {"cell": {"a": 6.066}, "sites": [["Nb", "4a", 0, 0, 0], ["Co", "4c", 0.25, 0.25, 0.25], ["Rh", "4d", 0.75, 0.75, 0.75], ["Zn", "4b", 0.5, 0.5, 0.5]], "relaxed_in": "r²SCAN", "starting_structure": "a calculated one from the Alexandria database"}, "values": {"anisotropy_constant_MJ_per_m3": 0.0, "anisotropy_energy_meV_per_magnetic_atom": 0.0, "hard_axis": "b", "direction_is_clear_of_the_k_point_error": false, "orbital_moments_μB": {"spins along a": {"Co": 0.051, "Rh": 0.008}, "spins along c": {"Co": 0.051, "Rh": 0.008}}}, "ground_state": {"method": "r²SCAN", "program": "dft", "energy_above_hull_meV_per_atom": 25, "magnetic_order": "antiferromagnetic"}, "notes_on_the_results": {"notes": ["In the calculated order, spins are opposed in 2/3 of the Co–Co pairs at 4.29 Å and in none at 6.07 Å. The real crystal's pattern can be another.", "Spin–orbit coupling is added to the collinear state by second variation. In r²SCAN the spin moments within atomic spheres are Co ±1.55, Rh ±0.15 μB.", "The easiest direction comes out as a. Spins along c cost 0.000 meV per magnetic atom more, and along b, the hardest, 0.421. The barrier between the first two is K = 0.000 MJ/m³, to within about 0.081 from the k-points and how they are summed. K is too near its error, so which direction is easier isn't settled. The order has less symmetry than the crystal, and this is for the domain whose spins are reversed by the shortest step along [011] and kept by that along [101].", "In meV per magnetic atom, the energy along c less that along a is made of +0.0000 from spin–orbit coupling in second variation with smearing, +0.0000 from removing the smearing and +0.0000 from the dipolar fields between the atoms (without a sample's shape). Half the change in each element's spin–orbit energy is Nb +0.0000, Co +0.0000, Rh +0.0000, Zn +0.0000. That splits what two elements cause together equally between them, and would add up to the first part if second order were exact.", "Orbital moments are means over a site's atoms, projected on orthogonalised (Löwdin) atomic orbitals, in second variation, and positive where parallel to the atom's spin.", "The elements' parts nearly cancel, so second variation may be far off a self-consistent result.", "The dipolar part is summed over the spin density of the run without spin–orbit coupling. It leaves out each atom's field on itself, taking an atom to be all the points that lie nearest to it.", "In its projected form, r²SCAN sees the spin density only along the direction that is being tested, so a tilt of the spins away from that direction has no exchange field.", "The finest k-mesh has 3,456 points. The directions' energies are summed on it by tetrahedra, which have no smearing but converge more slowly with the k-mesh. The density, the spin and orbital moments and the elements' shares have a Gaussian smearing of 0.1 eV. The PAW data and the cutoff, of 561 eV, are the defaults of the DFT code.", "The remaining notes are on the crystal's structure and ground state.", "The crystal's relaxation moved far from the starting structure.", "The crystal's relaxation began in space group I-4m2 with 4 atoms in the primitive cell, and ended within 0.03 Å of the higher symmetry of space group F-43m."]}, "run_times": {"this_property": ["r²SCAN single point (8 atoms, 432 k-points, spin-polarised): 45 s on 4 vCPUs (Intel Xeon).", "NumPy and SciPy, dipolar sum over the spin density: 4 s on 4 vCPUs (Intel Xeon).", "r²SCAN single point with force-theorem magnetic anisotropy, continued from the converged state (8 atoms, 432 k-points, 3,456-point k-mesh for the non-self-consistent bands, spin-polarised): 6.7 min on 4 vCPUs (Intel Xeon).", "Together these used 30 vCPU-minutes."]}}